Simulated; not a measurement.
{"material": "I4₁md NbP(001) on R-3m Pt₃Te₄(0001)", "family": "joints between two conductors", "design": {"substrate": "Pt3Te4", "film": "NbP", "fit": 1}, "method": "One abrupt interface between two stoichiometric slabs in vacuum, at 0 K, with the film strained to the substrate. Indices are on the axes of each space group's standard setting. Each crystal was relaxed beforehand in r²SCAN+rVV10 in VASP. The learned potential PET-MAD ranked its faces and endings, and with D3 chose the arrangement, and but for magnetic metals and some other magnets set the film's thinning and inner displacements and each slab's far face, which DFT holds as they are. On earlier builds of our DFT code (PAW, 480 eV, dipole correction), r²SCAN+rVV10 first relaxed up to 6 Å on each side of the interface, and the same atoms of each slab alone, for up to three pairs of endings. The reported pair is the one that then had the highest work of separation less the cost of its two cuts, which is the potential's. The (001) of NbP is cut with its metal outermost. Wherever its bare slab's outer plane isn't yet wholly of P, the method starts that slab again with its outer bilayer slid and turned over, so that each Nb lies over an atom of P in the next bilayer, and each P over one of Nb. The film is then joined to the substrate again. PET-MAD, with D3, tries 48 placings of the two relaxed slabs as rigid bodies, and r²SCAN+rVV10 relaxes the best. That cell ends within 0.05 J/m² of the first, so the first is reported. In the reported joined cell, NbP's outer plane is still wholly of Nb. The other bare slab is the search's own, and may not be its lowest.", "check_against_measurements": {"summary": "The works were compared with published values for 30 pairs. The 6 pairs of solid elements, whose values rest on estimated surface energies, were 0.27 J/m² off (root mean square), but the 24 of a metal on a carbide, nitride or boride, mostly measured as liquid drops and then raised by 28% (the median by which the solid metals' calculated surface energies exceed their liquids' measured surface tensions), were 1.3 J/m² too high on average, and their differences hardly beat predicting none (1.15 against 1.26 J/m²). The work functions of 41 faces, nearly all of elements, were 0.31 eV off, and 0.11 eV too low on average. Works between other compounds, and the distance, are unchecked. About a fifth of the library was added after this comparison: most of its magnets, ordered alloys and semimetals, every crystal of over 24 atoms, and those with Pr, Nd or a noble gas.", "properties": {"work of separation": {"bar": "missed, with an error in a change of 1.18 J/m², against a bar of 0.45 and 1.44 for predicting no change", "least_change_taken_as_resolved": "1.45 J/m²"}, "contact potential": {"bar": "missed, with an error in a change of 0.41 eV, against a bar of 0.30 and 0.82 for predicting no change", "least_change_taken_as_resolved": "0.45 eV"}}}, "warnings": ["Nothing tests how far the two crystals would react in time, or whether this interface could be grown. Other faces, endings or oxygen contents can give very different values."], "caution": "Some of these results are doubtful; see the notes after them.", "substrate": {"formula": "Pt3Te4", "space_group": "R-3m", "lattice_lengths_A": [3.997, 3.997, 36.232], "face": "(0001)", "cells_in_the_ending": 1, "outer_planes_before_relaxing": "Te, Pt at 1.2 Å, Pt at 2.7 Å", "on_the_relaxed_bare_face": "each element's outermost atom lies at a depth of 0.0 Å for Te and 1.2 Å for Pt", "bare_work_function_eV": 4.77}, "film": {"formula": "NbP", "space_group": "I4_1md", "lattice_lengths_A": [3.334, 3.334, 11.399], "face": "(001)", "cells_in_the_ending": 1, "outer_planes_before_relaxing": "Nb, P at 0.9 Å, Nb at 2.8 Å", "on_the_relaxed_bare_face": "each element's outermost atom lies at a depth of 0.0 Å for P and 0.8 Å for Nb", "note": "The lattice lengths are the unstrained crystal's, and the bare levels the strained film's.", "bare_work_function_eV": 4.61}, "fit": "6 cells of NbP(001) on 5 of Pt₃Te₄(0001), with [100] along [10-10], in 69.2 Å² and 95 atoms; the film is strained by +3.8% and −0.1% in the plane and −1.6% along its normal", "values": {"work_of_separation_J_per_m2": 0.81, "shortest_distance_across_A": null, "contact_potential_eV": -0.16}, "standard_errors": {}, "definitions": {"work_of_separation_J_per_m2": "The energy to part the interface into two relaxed slabs, with the film still strained.", "shortest_distance_across_A": "The shortest distance between an atom of the substrate and one of the film.", "contact_potential_eV": "The film's work function less the substrate's, on the bare faces that join."}, "search": ["the learned potential PET-MAD, with D3's dispersion, relaxed 32 placings of 2 pairs of endings, and has a work of separation of 2.38 J/m² for this one, against its own bare slabs", "Pt₃Te₄ ends, before relaxing and in one cell of its face, in Te, Pt at 1.2 Å, Pt at 2.7 Å", "NbP ends, before relaxing and in one cell of its face, in Nb, P at 0.9 Å, Nb at 2.8 Å"], "other_endings": ["ranked 0.23 J/m² behind, before the first pair was started again, was the pair with Pt₃Te₄ ending in Te, Pt at 1.4 Å, Te at 2.8 Å", "only the first pair of endings was started again, so the others' values aren't given"], "bonding": null, "structure": {"cell_A": [[0.0, 6.923, 0.0], [-9.992, -3.461, 0.0], [0.0, 0.0, 38.4]], "symbols": "Te Pt Te Te Pt Pt Te Te Pt Te Te Pt Pt Te Te Pt Te Te Pt Pt Te Te Pt Te Te Pt Pt Te Te Pt Te Te Pt Pt Te P Nb P Nb P Nb P Nb P Nb P Nb P Nb P Nb P Nb P Nb P Nb P Nb P Nb P Nb P Nb P Nb P Nb P Nb P Nb P Nb P Nb P Nb P Nb P Nb P Nb P Nb P Nb P Nb P Nb P Nb", "substrate_atoms": 35, "positions_from_the_learned_potential_A": [[-8.01, 2.3, 7.25], [-6.01, 1.15, 8.65], [-6.01, 3.46, 10.04], [-8.0, 2.29, 12.77], [-5.98, 1.16, 13.98], [-8.0, 0.0, 15.38], [-8.0, 2.23, 16.75], [-4.01, 2.3, 7.25], [-2.01, 1.15, 8.65], [-2.01, 3.46, 10.04], [-3.97, 2.31, 12.76], [-1.99, 1.16, 14.0], [-3.98, -0.0, 15.45], [-4.07, 2.28, 16.72], [-6.01, -1.16, 7.25], [-4.01, 4.61, 8.65], [-4.01, -0.0, 10.04], [-6.0, -1.15, 12.73], [-4.01, 4.62, 14.0], [-6.02, 3.48, 15.43], [-6.0, -1.14, 16.63], [-0.01, 2.3, 7.25], [-8.01, -2.31, 8.65], [-8.01, -0.0, 10.04], [-9.99, -1.15, 12.73], [-8.0, -2.31, 13.97], [-9.97, -3.44, 15.43], [-9.99, -1.13, 16.63], [-2.01, 5.76, 7.25], [-0.01, 4.61, 8.65], [-0.01, -0.0, 10.04], [-2.03, 5.77, 12.76], [-0.03, 4.62, 13.98], [-2.02, 3.46, 15.45], [-1.92, 5.73, 16.72], [-1.34, 4.13, 31.15], [-3.0, 5.86, 30.3], [-9.66, 0.67, 28.38], [-1.34, 5.87, 27.45], [-9.67, -1.05, 25.56], [-1.34, 4.14, 24.65], [-1.34, 2.41, 22.77], [-3.01, 4.14, 21.86], [-1.34, 4.18, 19.96], [-3.06, -1.04, 19.22], [-1.34, 0.67, 31.15], [-3.0, 2.4, 30.3], [-9.66, -2.79, 28.38], [-1.34, 2.4, 27.45], [-9.67, 2.41, 25.56], [-1.34, 0.68, 24.65], [-1.35, 5.87, 22.79], [-3.01, 0.68, 21.86], [-1.35, 0.66, 19.95], [-2.97, 2.42, 19.23], [-4.67, 4.13, 31.15], [-6.33, -1.06, 30.3], [-3.0, 4.13, 28.38], [-4.67, -1.06, 27.45], [-3.0, 2.41, 25.56], [-4.67, 4.14, 24.65], [-4.68, 2.41, 22.79], [-6.35, 4.12, 21.85], [-4.68, 4.12, 19.96], [-6.35, -1.05, 19.3], [-4.67, 0.67, 31.15], [-6.33, 2.4, 30.3], [-3.0, 0.67, 28.38], [-4.67, 2.4, 27.45], [-3.0, 5.87, 25.56], [-4.67, 0.68, 24.65], [-4.69, -1.05, 22.77], [-6.35, 0.7, 21.86], [-4.69, 0.72, 19.96], [-6.3, 2.41, 19.06], [-8.0, 4.13, 31.15], [-9.66, -1.06, 30.3], [-6.33, 4.13, 28.38], [-8.0, -1.06, 27.45], [-6.34, 2.41, 25.56], [-8.0, 4.14, 24.65], [-8.01, 2.41, 22.79], [-9.67, -2.8, 21.85], [-8.01, 4.08, 19.91], [-9.66, -1.05, 19.3], [-8.0, 0.67, 31.15], [-9.66, 2.4, 30.3], [-6.33, 0.67, 28.38], [-8.0, 2.4, 27.45], [-6.34, -1.05, 25.56], [-8.0, 0.68, 24.65], [-8.01, -1.05, 22.76], [-9.67, 0.7, 21.86], [-8.01, 0.75, 19.93], [-9.71, 2.41, 19.06]], "relaxed_positions_A": [[-8.01, 2.3, 7.25], [-6.01, 1.15, 8.65], [-6.01, 3.46, 10.04], [-8.0, 2.21, 12.74], [-6.0, 1.05, 13.95], [-8.0, -0.12, 15.38], [-8.0, 2.12, 16.69], [-4.01, 2.3, 7.25], [-2.01, 1.15, 8.65], [-2.01, 3.46, 10.04], [-4.0, 2.2, 12.74], [-2.0, 1.05, 13.96], [-4.0, -0.12, 15.39], [-4.05, 2.16, 16.66], [-6.01, -1.16, 7.25], [-4.01, 4.61, 8.65], [-4.01, -0.0, 10.04], [-6.01, -1.26, 12.73], [-4.02, 4.51, 13.96], [-6.01, 3.37, 15.45], [-5.97, -1.25, 16.66], [-0.01, 2.3, 7.25], [-8.01, -2.31, 8.65], [-8.01, -0.0, 10.04], [-9.99, -1.26, 12.73], [-8.0, -2.41, 13.97], [-9.99, -3.55, 15.45], [-10.03, -1.25, 16.66], [-2.01, 5.76, 7.25], [-0.01, 4.61, 8.65], [-0.01, -0.0, 10.04], [-2.01, 5.66, 12.75], [-0.01, 4.51, 13.95], [-2.01, 3.34, 15.39], [-1.95, 5.62, 16.67], [-1.35, 4.27, 31.17], [-3.01, 6.01, 30.33], [-9.68, 0.81, 28.4], [-1.35, 6.01, 27.47], [-9.68, -0.91, 25.58], [-1.35, 4.28, 24.67], [-1.35, 2.55, 22.78], [-3.02, 4.29, 21.86], [-1.34, 4.35, 19.95], [-3.1, -0.89, 19.14], [-1.35, 0.81, 31.17], [-3.01, 2.54, 30.33], [-9.68, -2.65, 28.4], [-1.35, 2.55, 27.47], [-9.68, 2.55, 25.58], [-1.35, 0.82, 24.67], [-1.35, 6.02, 22.79], [-3.02, 0.83, 21.86], [-1.37, 0.79, 19.94], [-2.94, 2.58, 19.13], [-4.68, 4.27, 31.17], [-6.34, -0.92, 30.33], [-3.01, 4.28, 28.4], [-4.68, -0.92, 27.47], [-3.02, 2.55, 25.58], [-4.68, 4.28, 24.67], [-4.68, 2.56, 22.79], [-6.34, 4.27, 21.85], [-4.66, 4.25, 19.94], [-6.38, -0.9, 19.29], [-4.68, 0.81, 31.17], [-6.34, 2.54, 30.33], [-3.01, 0.81, 28.4], [-4.68, 2.55, 27.47], [-3.02, 6.01, 25.58], [-4.68, 0.82, 24.67], [-4.68, -0.91, 22.78], [-6.35, 0.85, 21.86], [-4.69, 0.89, 19.95], [-6.3, 2.56, 18.96], [-8.01, 4.27, 31.17], [-9.67, -0.92, 30.33], [-6.34, 4.28, 28.4], [-8.01, -0.92, 27.47], [-6.35, 2.55, 25.58], [-8.01, 4.28, 24.67], [-8.01, 2.56, 22.79], [-9.68, -2.66, 21.85], [-8.01, 4.2, 19.9], [-9.65, -0.9, 19.29], [-8.01, 0.81, 31.17], [-9.67, 2.54, 30.33], [-6.34, 0.81, 28.4], [-8.01, 2.55, 27.47], [-6.35, -0.91, 25.58], [-8.01, 0.82, 24.67], [-8.01, -0.91, 22.78], [-9.68, 0.85, 21.87], [-8.02, 0.92, 19.93], [-9.73, 2.57, 18.96]], "largest_force_eV_per_A": 0.052}, "notes_on_the_results": {"warnings": ["Alone, the slab of NbP has rearranged, moving an atom of Nb by 2.0 Å. Its bare levels are that slab's, and the work is measured against it.", "The new slab is one more start, and not a search of the face's reconstructions, and the second joined cell is one more placing. A lower joined cell would have a higher work, and could have another line-up and dipole. The comparison with measurements had each search's own bare slabs and joined cell, so it doesn't test a work that is found this way.", "The pairs of endings were ranked before this one was started again, and another could come first if it were too. The standard errors don't allow for that.", "The two joined cells are within 0.15 J/m² of each other, so either may form."], "why_null": "Values of shortest_distance_across_A and bonding that aren't known to be sound are left out."}, "run_times": ["structure search with the learned potential PET-MAD and D3 (95 atoms): 156 s on 16 vCPUs (AMD EPYC).", "r²SCAN+rVV10 relaxation of a slab in our DFT code, 5 runs (35 to 95 atoms): 35 to 270 s each on 16 vCPUs (AMD EPYC, Intel Xeon).", "r²SCAN+rVV10 single point of a slab in our DFT code, 5 runs (35 to 95 atoms): 36 to 199 s each on 16 vCPUs (AMD EPYC, Intel Xeon).", "r²SCAN+rVV10 single point of a slab in our DFT code, 4 runs (60 to 95 atoms): 106 to 437 s each on 16 vCPUs (AMD EPYC, Intel Xeon).", "r²SCAN+rVV10 single point of a slab in our DFT code (35 atoms): 73 s on 8 vCPUs (AMD EPYC).", "r²SCAN+rVV10 relaxation of a slab in our DFT code, 2 runs (60 to 95 atoms): 246 to 362 s each on 16 vCPUs (AMD EPYC, Intel Xeon).", "search of a film's placings with the learned potential PET-MAD and D3 (95 atoms): 49 s on 16 vCPUs (Intel Xeon)."]}